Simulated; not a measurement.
{"material": "I4/mmm TaNi₂(110) on R-3m B₁₃C₂(01-12)", "family": "joints between two conductors", "design": {"substrate": "B13C2", "film": "TaNi2", "fit": 1}, "method": "One abrupt interface between two stoichiometric slabs in vacuum, at 0 K, with the film strained to the substrate. Indices are on the axes of each space group's standard setting. Each crystal was relaxed beforehand in r²SCAN+rVV10 in VASP. The learned potential PET-MAD ranked its faces and endings, and with D3 chose the arrangement, and but for magnetic metals and some other magnets set the film's thinning and inner displacements and each slab's far face, which DFT holds as they are. r²SCAN+rVV10 in our DFT code (PAW, 480 eV, dipole correction) relaxed up to 6 Å on each side of the interface, and the same atoms of each slab alone, for up to three pairs of endings. The values are those of the pair with the highest work of separation less the cost of its two cuts, which is the potential's less what the bare slabs gain in DFT.", "check_against_measurements": {"summary": "The works were compared with published values for 30 pairs. The 6 pairs of solid elements, whose values rest on estimated surface energies, were 0.27 J/m² off (root mean square), but the 24 of a metal on a carbide, nitride or boride, mostly measured as liquid drops and then raised by 28% (the median by which the solid metals' calculated surface energies exceed their liquids' measured surface tensions), were 1.3 J/m² too high on average, and their differences hardly beat predicting none (1.15 against 1.26 J/m²). The work functions of 41 faces, nearly all of elements, were 0.31 eV off, and 0.11 eV too low on average. Works between other compounds, and the distance, are unchecked. About a fifth of the library was added after this comparison: most of its magnets, ordered alloys and semimetals, every crystal of over 24 atoms, and those with Pr, Nd or a noble gas.", "properties": {"work of separation": {"bar": "missed, with an error in a change of 1.18 J/m², against a bar of 0.45 and 1.44 for predicting no change", "least_change_taken_as_resolved": "1.45 J/m²"}, "contact potential": {"bar": "missed, with an error in a change of 0.41 eV, against a bar of 0.30 and 0.82 for predicting no change", "least_change_taken_as_resolved": "0.45 eV"}}}, "warnings": ["Nothing tests how far the two crystals would react in time, or whether this interface could be grown. Other faces, endings or oxygen contents can give very different values."], "substrate": {"formula": "B13C2", "space_group": "R-3m", "lattice_lengths_A": [5.644, 5.644, 12.078], "face": "(01-12)", "cells_in_the_ending": 1, "outer_planes_before_relaxing": "B₃, C at 0.6 Å, B₂ at 1.0 Å, B₃ at 1.5 Å", "on_the_relaxed_bare_face": "each element's outermost atom lies at a depth of 0.0 Å for B and 0.6 Å for C", "bare_work_function_eV": 5.27}, "film": {"formula": "TaNi2", "space_group": "I4/mmm", "lattice_lengths_A": [3.135, 3.135, 7.807], "face": "(110)", "cells_in_the_ending": 1, "outer_planes_before_relaxing": "TaNi₂, TaNi₂ at 2.2 Å", "on_the_relaxed_bare_face": "each element's outermost atom lies at a depth of 0.0 Å for Ta and 0.2 Å for Ni", "note": "The lattice lengths are the unstrained crystal's, and the bare levels the strained film's.", "bare_work_function_eV": 4.83}, "fit": "5 cells of TaNi₂(110) on 3 of B₁₃C₂(01-12), with [3-31] along [2-201], in 87.7 Å² and 225 atoms; the film is strained by +4.7% and −3.2% in the plane and −0.8% along its normal", "values": {"work_of_separation_J_per_m2": 4.64, "shortest_distance_across_A": 1.96, "contact_potential_eV": -0.44}, "standard_errors": {}, "definitions": {"work_of_separation_J_per_m2": "The energy to part the interface into two relaxed slabs, with the film still strained.", "shortest_distance_across_A": "The shortest distance between an atom of the substrate and one of the film.", "contact_potential_eV": "The film's work function less the substrate's, on the bare faces that join."}, "search": ["the learned potential PET-MAD, with D3's dispersion, relaxed 30 placings of 3 pairs of endings, and has a work of separation of 4.88 J/m² for this one", "B₁₃C₂ ends, before relaxing and in one cell of its face, in B₃, C at 0.6 Å, B₂ at 1.0 Å, B₃ at 1.5 Å", "TaNi₂ ends, before relaxing and in one cell of its face, in TaNi₂, TaNi₂ at 2.2 Å"], "other_endings": ["in the same DFT with B₁₃C₂ ending in C, B₂ at 0.4 Å, B₃ at 0.9 Å, B₂ at 1.4 Å, which ranks 0.22 J/m² behind: contact potential −1.11 eV and work of separation 4.61 J/m², with a bare work function of 5.94 eV for B₁₃C₂ and Ni–C nearest across (its joined cell's furthest atom, of B, moved 0.92 Å)", "in the same DFT with B₁₃C₂ ending in B₃, B₃ at 1.2 Å, C at 1.6 Å, B₂ at 2.1 Å, which ranks 0.34 J/m² behind: contact potential −0.25 eV and work of separation 4.59 J/m², with a bare work function of 5.08 eV for B₁₃C₂ and Ni–B nearest across (its joined cell's furthest atom, of Ni, moved 0.61 Å)"], "bonding": "shortest distance across 1.96 Å (Ni–B, the film's atom first); contacts within 1.17 times their covalent radii and 0.7 Å of both atoms' shortest: Ni–B 16.0 per nm² at 1.96–2.33 Å, Ni–C 3.4 per nm² at 2.05–2.31 Å, Ta–B 17.1 per nm² at 2.14–2.77 Å, Ta–C 3.4 per nm² at 2.19–2.39 Å", "structure": {"cell_A": [[5.179, 5.644, 0.0], [-10.359, 5.644, 0.0], [0.0, 0.0, 35.84]], "symbols": "B B B C B B B B B B B C B B B B B B C B B B B B B B C B B B B B B C B B B B B B B C B B B B B B C B B B B B B B C B B B B B B C B B B B B B B C B B B B B B C B B B B B B B C B B B B B B C B B B B B B B C B B B B B B C B B B B B B B C B B B B B B C B B B B B B B C B B B Ta Ni Ni Ta Ni Ni Ta Ni Ni Ta Ni Ni Ta Ni Ni Ta Ni Ni Ta Ni Ni Ta Ni Ni Ta Ni Ni Ta Ni Ni Ta Ni Ni Ta Ni Ni Ta Ni Ni Ta Ni Ni Ta Ni Ni Ta Ni Ni Ta Ni Ni Ta Ni Ni Ta Ni Ni Ta Ni Ni Ta Ni Ni Ta Ni Ni Ta Ni Ni Ta Ni Ni Ta Ni Ni Ta Ni Ni Ta Ni Ni Ta Ni Ni Ta Ni Ni Ta Ni Ni", "substrate_atoms": 135, "positions_from_the_learned_potential_A": [[-4.21, 8.47, 6.54], [-2.82, 7.66, 6.78], [-2.82, 9.28, 6.79], [-4.99, 5.65, 7.18], [-4.3, 6.99, 7.4], [-4.3, 9.94, 7.4], [-1.74, 8.47, 7.86], [-1.08, 5.65, 7.78], [-0.08, 8.47, 7.91], [-2.76, 9.94, 8.39], [-2.75, 6.99, 8.39], [-2.08, 5.65, 8.82], [-4.28, 9.36, 9.15], [-4.28, 7.57, 9.15], [-2.72, 8.47, 9.37], [-1.28, 5.65, 10.2], [-4.92, 10.38, 10.41], [-4.92, 6.56, 10.41], [-1.96, 8.47, 10.77], [-6.43, 4.19, 11.21], [-1.25, 7.1, 11.21], [-3.95, 5.64, 11.62], [-3.08, 8.47, 11.68], [-2.2, 5.64, 11.74], [-4.9, 7.1, 12.14], [-4.9, 9.83, 12.14], [-4.2, 8.47, 12.55], [-1.22, 6.54, 12.95], [-6.4, 4.74, 12.95], [-4.88, 5.64, 13.2], [-3.39, 8.47, 13.9], [-1.88, 7.55, 14.2], [-1.84, 9.35, 14.19], [-4.11, 5.63, 14.63], [-3.41, 7.03, 14.9], [-3.38, 9.95, 14.88], [-0.94, 8.42, 15.46], [-4.98, 5.7, 15.82], [-4.39, 8.51, 15.31], [-7.06, 4.26, 15.9], [-1.99, 7.04, 15.95], [-1.29, 5.66, 16.46], [-3.52, 9.49, 16.6], [-3.6, 7.65, 16.6], [-2.0, 8.5, 16.98], [0.97, 2.83, 6.54], [-8.0, 7.66, 6.78], [2.36, 3.63, 6.79], [-10.17, 5.65, 7.18], [0.88, 1.35, 7.4], [0.88, 4.3, 7.4], [-6.92, 8.47, 7.86], [-6.26, 5.65, 7.78], [-5.26, 8.47, 7.91], [2.42, 4.29, 8.39], [-7.93, 6.99, 8.39], [-7.26, 5.65, 8.82], [0.9, 3.72, 9.15], [0.9, 1.93, 9.15], [2.46, 2.82, 9.37], [-6.46, 5.65, 10.2], [0.26, 4.73, 10.41], [0.26, 0.91, 10.41], [-7.14, 8.47, 10.77], [-6.43, 9.83, 11.21], [-6.43, 7.1, 11.21], [-9.13, 5.64, 11.62], [2.1, 2.82, 11.68], [-7.38, 5.64, 11.74], [0.28, 1.45, 12.14], [0.28, 4.19, 12.14], [0.98, 2.83, 12.58], [-6.41, 6.54, 12.91], [3.95, 4.76, 12.93], [-10.06, 5.65, 13.17], [1.74, 2.86, 13.98], [-7.08, 7.59, 14.08], [3.28, 3.76, 14.16], [-9.28, 5.66, 14.54], [-8.56, 7.01, 14.9], [1.8, 4.28, 15.03], [-6.07, 8.44, 15.24], [-9.97, 5.6, 15.88], [0.86, 2.83, 15.55], [3.38, 4.22, 15.89], [-7.01, 6.97, 15.71], [-6.38, 5.66, 16.28], [1.95, 3.66, 16.75], [-8.49, 7.46, 16.63], [-6.91, 8.3, 16.78], [-4.21, 2.83, 6.54], [-2.82, 2.02, 6.78], [-2.82, 3.63, 6.79], [0.19, 5.65, 7.18], [0.88, 6.99, 7.4], [-4.3, 4.3, 7.4], [-1.74, 2.82, 7.86], [4.1, 5.65, 7.78], [-0.08, 2.82, 7.91], [-2.76, 4.29, 8.39], [2.43, 6.99, 8.39], [3.1, 5.65, 8.82], [-4.28, 3.72, 9.15], [0.9, 7.57, 9.15], [-2.72, 2.82, 9.37], [3.9, 5.65, 10.2], [-4.92, 4.73, 10.41], [0.26, 6.56, 10.41], [-1.96, 2.82, 10.77], [-1.25, 4.19, 11.21], [-1.25, 1.45, 11.21], [1.23, 5.64, 11.62], [-3.08, 2.82, 11.68], [2.98, 5.64, 11.74], [0.28, 7.1, 12.14], [-4.9, 4.19, 12.14], [-4.19, 2.82, 12.59], [-1.21, 0.91, 12.92], [-1.24, 4.73, 12.95], [0.29, 5.63, 13.2], [-3.42, 2.81, 13.99], [-1.84, 1.91, 14.16], [-1.87, 3.72, 14.23], [1.0, 5.62, 14.66], [1.84, 6.96, 14.91], [-3.41, 4.24, 15.04], [-0.87, 2.81, 15.46], [-0.02, 5.72, 15.72], [-4.39, 2.76, 15.51], [-1.9, 4.24, 15.95], [-1.79, 1.27, 15.83], [4.12, 5.58, 16.38], [-3.39, 3.57, 16.77], [-3.3, 1.8, 16.52], [-1.85, 2.69, 16.91], [-0.91, 6.79, 29.3], [-6.78, 3.79, 29.19], [-4.36, 3.0, 29.19], [1.16, 7.35, 27.12], [-4.72, 4.36, 27.14], [-1.25, 8.07, 27.13], [-0.9, 6.79, 24.93], [-6.77, 3.77, 24.93], [-4.36, 3.03, 24.93], [1.16, 7.35, 22.78], [-4.71, 4.38, 22.72], [-1.24, 8.09, 22.79], [-0.93, 6.69, 20.65], [-6.79, 3.84, 20.74], [-4.42, 3.03, 20.64], [1.1, 7.44, 18.51], [-4.58, 4.37, 18.39], [-1.17, 8.22, 18.76], [-5.05, 5.66, 29.3], [-5.75, 8.31, 29.19], [-3.32, 7.52, 29.19], [-2.98, 6.22, 27.12], [-3.68, 8.88, 27.14], [-5.4, 6.95, 27.13], [-5.05, 5.66, 24.93], [-5.74, 8.29, 24.93], [-3.32, 7.54, 24.93], [-3.0, 6.23, 22.76], [-3.64, 8.88, 22.73], [-5.4, 7.03, 22.63], [-5.07, 5.73, 20.45], [-5.73, 8.29, 20.31], [-3.28, 7.52, 20.56], [-2.81, 6.21, 18.23], [-3.78, 8.73, 18.46], [-5.26, 6.75, 17.74], [-4.02, 10.17, 29.3], [0.47, 1.54, 29.19], [-7.47, 6.39, 29.19], [-7.13, 5.09, 27.12], [-7.82, 7.75, 27.14], [-9.54, 5.82, 27.13], [-4.01, 10.17, 24.93], [0.48, 1.52, 24.93], [-7.46, 6.41, 24.93], [-7.12, 5.13, 22.78], [-7.82, 7.75, 22.81], [-9.55, 5.88, 22.62], [-4.01, 10.19, 20.51], [0.49, 1.49, 20.21], [-7.49, 6.41, 20.68], [-7.11, 4.99, 18.28], [-7.63, 7.6, 18.55], [-9.4, 5.85, 17.82], [2.2, 3.4, 29.3], [1.5, 6.05, 29.19], [3.93, 5.26, 29.19], [-6.09, 9.61, 27.12], [-1.61, 0.98, 27.14], [1.86, 4.69, 27.13], [2.2, 3.4, 24.93], [1.51, 6.03, 24.93], [3.93, 5.28, 24.93], [-6.07, 9.6, 22.69], [-1.61, 0.92, 22.75], [1.86, 4.69, 22.8], [2.2, 3.38, 20.59], [1.49, 6.02, 20.68], [3.9, 5.29, 20.47], [-6.11, 9.79, 18.21], [-1.56, 1.01, 18.25], [1.86, 4.77, 18.57], [-1.95, 2.27, 29.3], [-2.64, 4.92, 29.19], [-0.22, 4.13, 29.19], [0.13, 2.83, 27.12], [-0.57, 5.49, 27.14], [-2.29, 3.56, 27.13], [-1.94, 2.27, 24.93], [-2.63, 4.9, 24.93], [-0.21, 4.15, 24.93], [0.13, 2.81, 22.7], [-0.56, 5.41, 22.74], [-2.3, 3.56, 22.78], [-1.91, 2.23, 20.59], [-2.7, 4.9, 20.66], [-0.23, 4.12, 20.38], [0.22, 2.88, 18.13], [-0.44, 5.5, 18.32], [-2.18, 3.66, 18.62]], "relaxed_positions_A": [[-4.21, 8.47, 6.54], [-2.82, 7.66, 6.78], [-2.82, 9.28, 6.79], [-4.99, 5.65, 7.18], [-4.3, 6.99, 7.4], [-4.3, 9.94, 7.4], [-1.74, 8.47, 7.86], [-1.08, 5.65, 7.78], [-0.08, 8.47, 7.91], [-2.76, 9.94, 8.39], [-2.75, 6.99, 8.39], [-2.08, 5.65, 8.82], [-4.28, 9.36, 9.15], [-4.28, 7.57, 9.15], [-2.72, 8.47, 9.37], [-1.28, 5.65, 10.2], [-4.92, 10.38, 10.41], [-4.92, 6.56, 10.41], [-1.96, 8.47, 10.77], [-6.43, 4.19, 11.21], [-1.25, 7.1, 11.21], [-3.95, 5.64, 11.62], [-3.08, 8.47, 11.68], [-2.2, 5.64, 11.74], [-4.9, 7.1, 12.14], [-4.9, 9.83, 12.14], [-4.19, 8.47, 12.56], [-1.23, 6.55, 12.96], [-6.4, 4.74, 12.94], [-4.87, 5.64, 13.16], [-3.41, 8.48, 13.94], [-1.89, 7.55, 14.22], [-1.86, 9.37, 14.19], [-4.11, 5.63, 14.59], [-3.43, 7.04, 14.97], [-3.4, 9.96, 14.93], [-0.94, 8.44, 15.47], [-5.15, 5.6, 15.56], [-4.39, 8.51, 15.36], [-7.06, 4.27, 15.91], [-1.97, 7.05, 15.97], [-1.31, 5.67, 16.55], [-3.48, 9.49, 16.61], [-3.6, 7.72, 16.66], [-1.95, 8.52, 17.01], [0.97, 2.83, 6.54], [-8.0, 7.66, 6.78], [2.36, 3.63, 6.79], [-10.17, 5.65, 7.18], [0.88, 1.35, 7.4], [0.88, 4.3, 7.4], [-6.92, 8.47, 7.86], [-6.26, 5.65, 7.78], [-5.26, 8.47, 7.91], [2.42, 4.29, 8.39], [-7.93, 6.99, 8.39], [-7.26, 5.65, 8.82], [0.9, 3.72, 9.15], [0.9, 1.93, 9.15], [2.46, 2.82, 9.37], [-6.46, 5.65, 10.2], [0.26, 4.73, 10.41], [0.26, 0.91, 10.41], [-7.14, 8.47, 10.77], [-6.43, 9.83, 11.21], [-6.43, 7.1, 11.21], [-9.13, 5.64, 11.62], [2.1, 2.82, 11.68], [-7.38, 5.64, 11.74], [0.28, 1.45, 12.14], [0.28, 4.19, 12.14], [0.99, 2.83, 12.6], [-6.42, 6.55, 12.92], [3.94, 4.75, 12.95], [-10.06, 5.65, 13.16], [1.74, 2.85, 14.0], [-7.06, 7.57, 14.13], [3.29, 3.76, 14.19], [-9.3, 5.68, 14.55], [-8.54, 7.0, 14.96], [1.79, 4.28, 15.07], [-6.06, 8.44, 15.31], [-10.11, 5.62, 15.77], [0.86, 2.82, 15.6], [3.4, 4.22, 15.94], [-7.0, 6.98, 15.77], [-6.32, 5.66, 16.37], [1.96, 3.66, 16.81], [-8.49, 7.45, 16.67], [-6.91, 8.28, 16.86], [-4.21, 2.83, 6.54], [-2.82, 2.02, 6.78], [-2.82, 3.63, 6.79], [0.19, 5.65, 7.18], [0.88, 6.99, 7.4], [-4.3, 4.3, 7.4], [-1.74, 2.82, 7.86], [4.1, 5.65, 7.78], [-0.08, 2.82, 7.91], [-2.76, 4.29, 8.39], [2.43, 6.99, 8.39], [3.1, 5.65, 8.82], [-4.28, 3.72, 9.15], [0.9, 7.57, 9.15], [-2.72, 2.82, 9.37], [3.9, 5.65, 10.2], [-4.92, 4.73, 10.41], [0.26, 6.56, 10.41], [-1.96, 2.82, 10.77], [-1.25, 4.19, 11.21], [-1.25, 1.45, 11.21], [1.23, 5.64, 11.62], [-3.08, 2.82, 11.68], [2.98, 5.64, 11.74], [0.28, 7.1, 12.14], [-4.9, 4.19, 12.14], [-4.18, 2.82, 12.6], [-1.23, 0.91, 12.94], [-1.24, 4.73, 12.97], [0.29, 5.63, 13.19], [-3.41, 2.8, 14.01], [-1.84, 1.88, 14.21], [-1.86, 3.72, 14.25], [0.97, 5.61, 14.7], [1.8, 6.95, 14.98], [-3.41, 4.25, 15.06], [-0.88, 2.8, 15.52], [-0.09, 5.7, 15.73], [-4.4, 2.78, 15.54], [-1.91, 4.25, 15.99], [-1.81, 1.29, 15.91], [4.12, 5.6, 16.49], [-3.41, 3.63, 16.79], [-3.31, 1.81, 16.59], [-1.92, 2.71, 16.97], [-0.99, 6.89, 29.38], [-6.86, 3.89, 29.26], [-4.43, 3.1, 29.27], [1.09, 7.45, 27.19], [-4.79, 4.46, 27.21], [-1.33, 8.17, 27.21], [-0.98, 6.89, 25.0], [-6.85, 3.87, 25.0], [-4.43, 3.13, 25.0], [1.09, 7.44, 22.83], [-4.79, 4.48, 22.8], [-1.33, 8.18, 22.85], [-1.0, 6.78, 20.69], [-6.87, 3.96, 20.8], [-4.48, 3.13, 20.71], [0.98, 7.59, 18.53], [-4.65, 4.49, 18.42], [-1.27, 8.39, 18.85], [-5.13, 5.76, 29.38], [-5.82, 8.41, 29.26], [-3.4, 7.62, 29.27], [-3.06, 6.32, 27.19], [-3.76, 8.98, 27.21], [-5.47, 7.05, 27.21], [-5.12, 5.76, 25.0], [-5.81, 8.39, 25.0], [-3.4, 7.64, 25.0], [-3.08, 6.32, 22.82], [-3.73, 8.98, 22.75], [-5.47, 7.11, 22.7], [-5.14, 5.8, 20.49], [-5.81, 8.4, 20.43], [-3.36, 7.61, 20.59], [-2.84, 6.33, 18.26], [-3.84, 8.87, 18.51], [-5.39, 6.96, 17.95], [-4.09, 10.27, 29.38], [0.39, 1.64, 29.26], [-7.54, 6.49, 29.27], [-7.2, 5.19, 27.19], [-7.9, 7.85, 27.21], [-9.61, 5.92, 27.21], [-4.09, 10.27, 25.0], [0.4, 1.62, 25.0], [-7.54, 6.51, 25.0], [-7.2, 5.23, 22.85], [-7.89, 7.85, 22.84], [-9.63, 5.98, 22.7], [-4.07, 10.3, 20.54], [0.43, 1.58, 20.2], [-7.54, 6.5, 20.73], [-7.19, 5.11, 18.3], [-7.82, 7.66, 18.63], [-9.52, 5.86, 17.84], [2.12, 3.5, 29.38], [1.43, 6.15, 29.26], [3.85, 5.36, 29.27], [-6.17, 9.71, 27.19], [-1.68, 1.08, 27.21], [1.78, 4.79, 27.21], [2.13, 3.5, 25.0], [1.44, 6.13, 25.0], [3.86, 5.38, 25.0], [-6.14, 9.7, 22.76], [-1.67, 1.03, 22.82], [1.79, 4.81, 22.82], [2.11, 3.49, 20.63], [1.42, 6.13, 20.62], [3.84, 5.38, 20.56], [-6.22, 9.81, 18.3], [-1.66, 1.09, 18.41], [1.77, 4.85, 18.56], [-2.02, 2.37, 29.38], [-2.72, 5.02, 29.26], [-0.29, 4.23, 29.27], [0.05, 2.93, 27.19], [-0.65, 5.59, 27.21], [-2.36, 3.66, 27.21], [-2.02, 2.37, 25.0], [-2.71, 5.0, 25.0], [-0.29, 4.25, 25.0], [0.05, 2.91, 22.76], [-0.64, 5.51, 22.83], [-2.38, 3.66, 22.8], [-1.99, 2.32, 20.62], [-2.76, 5.01, 20.68], [-0.3, 4.18, 20.43], [0.13, 2.96, 18.1], [-0.49, 5.58, 18.42], [-2.27, 3.77, 18.66]], "largest_force_eV_per_A": 0.073}, "run_times": ["structure search with the learned potential PET-MAD and D3 (225 atoms): 927 s on 16 vCPUs (AMD EPYC).", "r²SCAN+rVV10 relaxation of a slab in our DFT code, 7 runs (90 to 225 atoms): 91 to 1,450 s each on 16 vCPUs (Intel Xeon).", "r²SCAN+rVV10 single point of a slab in our DFT code, 7 runs (90 to 225 atoms): 76 to 1,060 s each on 16 vCPUs (AMD EPYC, Intel Xeon)."]}